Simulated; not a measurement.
{"series": "Loss of a proton from Ge(IV) with n × phosphate, at a net charge of 0", "what_changes": "the number of ligands, n", "about": "These values are gathered from the members' own records, and the series may have further members that aren't given here. A pair of members is compared in the methods that have both. The methods disagree on it if two put it in opposite orders, each by more than any stated margin, and it's otherwise too close to tell if one is within that margin. Signs are counted likewise. A percentage is null where the mean size is within the margin. Agreement between methods doesn't show that they're right.", "quantities": [{"quantity": "pKa, with 12 outer waters", "methods_and_checks": ["Single points in def2-TZVPD and SMD water, with any CCSD(T) in a local approximation (DLPNO) and near its basis limit, on B3LYP-D4's structures and vibrations of the lowest forms that a learned potential proposed, at 25 °C. Any CCSD(T) has ωB97M-V's outer waters. All methods share their arrangements, which scatter by about 6 kJ/mol a solute, so small differences between members may be chance. Against 183 pKa values of complexes and oxoacids that were measured, or follow from measured constants, ωB97M-V's values with 12 outer waters were 1.6 powers of ten off on average (26% of their mean size), with a mean error of −0.3. The other methods' average misses were: PBE0-D3(BJ) 2.2, r²SCAN-D4 2.6, CCSD(T) 2.1 (on 81). Between like-charged cases that differ only in the ion or the ligand, the 1548 changes were off by 55% of their measured mean size, and 90% of the 1221 of a power of ten or more had the right sign. Within one oxidation state, the 563 changes were off by 80% of their measured mean size, and 85% of the 362 of a power of ten or more had the right sign. The check of ωB97M-V, whose marks were 2 powers of ten, 50% and 85%, was missed. "], "members": [{"member": "n = 1", "note": "[Ge(H₂PO₄)(OH)₃(H₂O)] ⇌ [Ge(HPO₄)(OH)₃]⁻ + H₂O + H⁺.", "ωB97M-V": 4.4, "PBE0-D3(BJ)": 1.8, "r²SCAN-D4": 3.7, "CCSD(T)": 2.7}, {"member": "n = 2", "note": "[Ge(H₂PO₄)₂(OH)₂(H₂O)] + H₂O ⇌ [Ge(H₂PO₄)₂(OH)₃(H₂O)]⁻ + H⁺. Its record lists a doubt.", "ωB97M-V": 0.6, "PBE0-D3(BJ)": 1.6, "r²SCAN-D4": -0.5}], "agreement": {"margin": 0.5, "all methods": {"on_each_member's_sign": {"agree": 1, "disagree": 0, "too_close_to_tell": 1}, "on_each_pair's_order": {"agree": 0, "disagree": 0, "too_close_to_tell": 1}}, "PBE0-D3(BJ) against ωB97M-V": {"on_each_member's_sign": {"agree": 2, "disagree": 0}, "on_each_pair's_order": {"agree": 0, "disagree": 0, "too_close_to_tell": 1}, "mean_difference": -0.8, "mean_absolute_difference_as_percent_of_the_mean_size": 72.0, "mean_absolute_difference_in_changes_between_members_as_percent_of_their_mean_size": 94.7}, "r²SCAN-D4 against ωB97M-V": {"on_each_member's_sign": {"agree": 1, "disagree": 0, "too_close_to_tell": 1}, "on_each_pair's_order": {"agree": 1, "disagree": 0}, "mean_difference": -0.9, "mean_absolute_difference_as_percent_of_the_mean_size": 36.0, "mean_absolute_difference_in_changes_between_members_as_percent_of_their_mean_size": 10.5}}}, {"quantity": "pKa, with no outer waters", "methods_and_checks": ["Single points in def2-TZVPD and SMD water, with any CCSD(T) in a local approximation (DLPNO) and near its basis limit, on B3LYP-D4's structures and vibrations of the lowest forms that a learned potential proposed, at 25 °C. Each species' form was chosen by ωB97M-V, allowing for outer waters, and so needn't be its lowest without them, or in another method. Against 184 pKa values of complexes and oxoacids that were measured, or follow from measured constants, ωB97M-V's values with no outer waters were 3.7 powers of ten off on average (61% of their mean size), with a mean error of −1.6. The other methods' average misses were: PBE0-D3(BJ) 3.7, r²SCAN-D4 3.6, LC-ωPBE-D3(BJ) 3.8, CCSD(T) 4.3 (on 98). Between like-charged cases that differ only in the ion or the ligand, the 1583 changes were off by 91% of their measured mean size, and 87% of the 1256 of a power of ten or more had the right sign. Within one oxidation state, the 564 changes were off by 118% of their measured mean size, and 85% of the 363 of a power of ten or more had the right sign. The check of ωB97M-V, whose marks were 2 powers of ten, 50% and 85%, was missed. "], "members": [{"member": "n = 1", "note": "[Ge(H₂PO₄)(OH)₃(H₂O)] ⇌ [Ge(HPO₄)(OH)₃]⁻ + H₂O + H⁺.", "ωB97M-V": -2.2, "PBE0-D3(BJ)": -0.3, "r²SCAN-D4": -0.3, "LC-ωPBE-D3(BJ)": -0.5, "CCSD(T)": -2.2}, {"member": "n = 2", "note": "[Ge(H₂PO₄)₂(OH)₂(H₂O)] ⇌ [Ge(H₂PO₄)₂(OH)₃]⁻ + H⁺. Its record lists a doubt.", "ωB97M-V": -4.9, "PBE0-D3(BJ)": -1.9, "r²SCAN-D4": -3.4, "LC-ωPBE-D3(BJ)": -2.0, "CCSD(T)": -2.9}], "agreement": {"margin": 0.5, "all methods": {"on_each_member's_sign": {"agree": 1, "disagree": 0, "too_close_to_tell": 1}, "on_each_pair's_order": {"agree": 1, "disagree": 0}}, "PBE0-D3(BJ) against ωB97M-V": {"on_each_member's_sign": {"agree": 1, "disagree": 0, "too_close_to_tell": 1}, "on_each_pair's_order": {"agree": 1, "disagree": 0}, "mean_difference": 2.45, "mean_absolute_difference_as_percent_of_the_mean_size": 69.0, "mean_absolute_difference_in_changes_between_members_as_percent_of_their_mean_size": 40.7}, "r²SCAN-D4 against ωB97M-V": {"on_each_member's_sign": {"agree": 1, "disagree": 0, "too_close_to_tell": 1}, "on_each_pair's_order": {"agree": 1, "disagree": 0}, "mean_difference": 1.7, "mean_absolute_difference_as_percent_of_the_mean_size": 47.9, "mean_absolute_difference_in_changes_between_members_as_percent_of_their_mean_size": 14.8}, "LC-ωPBE-D3(BJ) against ωB97M-V": {"on_each_member's_sign": {"agree": 1, "disagree": 0, "too_close_to_tell": 1}, "on_each_pair's_order": {"agree": 1, "disagree": 0}, "mean_difference": 2.3, "mean_absolute_difference_as_percent_of_the_mean_size": 64.8, "mean_absolute_difference_in_changes_between_members_as_percent_of_their_mean_size": 44.4}, "CCSD(T) against ωB97M-V": {"on_each_member's_sign": {"agree": 2, "disagree": 0}, "on_each_pair's_order": {"agree": 1, "disagree": 0}, "mean_difference": 1.0, "mean_absolute_difference_as_percent_of_the_mean_size": 28.2, "mean_absolute_difference_in_changes_between_members_as_percent_of_their_mean_size": 74.1}}}]}